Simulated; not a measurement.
{"formula": "C3H7ClN8", "space_group": "P-1", "property": "relaxed structure and formation energy", "method": {"name": "r²SCAN+rVV10", "program": "dft", "known_error": "On molecular and organic crystals with hydrogen in our tests, none with a Hubbard U, it put 14 formation energies 0.1 eV per atom below their measured enthalpies, and made volumes 5% too small, on average. Its competing phases and elements may have used any of our builds. Put on one zero, their energies agreed within 0.13 meV per atom in nine of ten, but about one magnetic run in fifty ended in another state."}, "notes": ["A learned potential took the relaxation's first steps, and DFT finished it. No distortion of lower symmetry was looked for, except any that an order of spins or orbitals brings, so the crystal may be unstable against one.", "The hull is built from a list of measured and predicted phases of these elements, in the same method. Most of those were relaxed by a learned potential and then loosely by DFT, which in a few left the potential's cell as it was.", "The formation energy leaves out zero-point energy, which matters with so much hydrogen, and in our tests those of compounds rich in N–H bonds lay 0.06 to 0.19 eV per atom below their measured enthalpies.", "The cohesive energy is relative to free atoms, and not to free molecules.", "An organic compound can lie far above the hull and still keep, since its bonds change only over high barriers.", "The groups are judged by their atoms' distances, and leave out bonds to metals.", "A label such as C1 counts that element's sites, in the structure's order.", "The formation energy is relative to graphite, H₂ molecules, N₂ molecules and Cl₂ molecules.", "Our list of phases has no other structure of this formula, so none was compared.", "In a crystal of molecules, the gap in r²SCAN+rVV10 was typically 35 to 45% narrower than by G₀W₀ in our tests."], "structure": {"cell": {"a": 6.839, "b": 6.691, "c": 8.232, "alpha": 86.38, "beta": 78.51, "gamma": 74.1}, "sites": [["C", "2i", 0.0116, 0.1777, 0.1869], ["C", "2i", 0.2522, 0.685, 0.1371], ["C", "2i", 0.288, 0.7986, 0.8817], ["H", "2i", 0.0268, 0.604, 0.3046], ["H", "2i", 0.1276, 0.0678, 0.3931], ["H", "2i", 0.2614, 0.5641, 0.3705], ["H", "2i", 0.2959, 0.0516, 0.6021], ["H", "2i", 0.293, 0.1609, 0.2297], ["H", "2i", 0.3763, 0.8005, 0.5423], ["H", "2i", 0.4452, 0.3038, 0.8502], ["N", "2i", 0.0377, 0.2472, 0.0313], ["N", "2i", 0.1503, 0.1451, 0.284], ["N", "2i", 0.1548, 0.737, 0.0067], ["N", "2i", 0.1708, 0.6282, 0.2866], ["N", "2i", 0.1815, 0.8583, 0.7565], ["N", "2i", 0.2528, 0.9171, 0.5961], ["N", "2i", 0.4412, 0.7148, 0.081], ["N", "2i", 0.4672, 0.7887, 0.918], ["Cl", "2i", 0.3155, 0.3778, 0.6256]], "relaxed_in": "r²SCAN+rVV10", "before_relaxation": {"source": "a calculated one from the Materials Cloud three-dimensional crystals database, as copied in the data set Massive Atomic Diversity", "space_group": "P-1", "cell": {"a": 6.874, "b": 7.084, "c": 8.124, "alpha": 84.1, "beta": 77.05, "gamma": 74.04}, "sites": [["C", "2i", 0.007, 0.1719, 0.1808], ["C", "2i", 0.2547, 0.6795, 0.1458], ["C", "2i", 0.2953, 0.7965, 0.8838], ["H", "2i", 0.0175, 0.6106, 0.3175], ["H", "2i", 0.1274, 0.063, 0.3915], ["H", "2i", 0.2549, 0.5497, 0.386], ["H", "2i", 0.291, 0.0616, 0.6043], ["H", "2i", 0.2919, 0.1571, 0.2151], ["H", "2i", 0.3836, 0.8274, 0.5324], ["H", "2i", 0.4425, 0.3121, 0.8408], ["N", "2i", 0.0321, 0.2424, 0.0211], ["N", "2i", 0.151, 0.1298, 0.273], ["N", "2i", 0.1588, 0.738, 0.0136], ["N", "2i", 0.1689, 0.6194, 0.2977], ["N", "2i", 0.1903, 0.8555, 0.7557], ["N", "2i", 0.2558, 0.9294, 0.5956], ["N", "2i", 0.4468, 0.7039, 0.086], ["N", "2i", 0.4756, 0.7793, 0.9205], ["Cl", "2i", 0.3214, 0.3596, 0.6164]]}}, "values": {"formation_energy_eV_per_atom": -0.094, "energy_above_hull_meV_per_atom": 230, "cohesive_energy_eV_per_atom": 4.26, "band_gap_eV": 4.33, "gap_is_direct": true, "least_direct_gap_eV": 4.33, "density_g_per_cm3": 1.78, "volume_Å3_per_atom": 9.34, "magnetic_order": "none", "covalent_groups_of_non_metals_per_formula_unit": {"C3H7N8": 1}, "dimensions_of_bonding": 0, "is_polar": false, "nearest_neighbours_Å": {"H–N": 1.01, "C–N": 1.3, "H–Cl": 2.18}, "neighbours": {"C1, C2 and C3": "3 N at 1.30 to 1.39 Å", "H1, H3 and H6": "1 N at 1.02 to 1.03 Å, facing 1 Cl at 2.27 to 2.41 Å (N–H···Cl 152 to 167°)", "H2": "1 N at 1.01 Å, facing 1 N at 2.10 Å (N–H···N 148°)", "H4 and H7": "1 N at 1.03 Å, facing 1 Cl at 2.18 to 2.25 Å (N–H···Cl 154 to 167°)", "H5": "1 N at 1.02 Å, facing 1 N at 1.93 Å (N–H···N 166°)", "N1 and N8": "1 C at 1.30 to 1.33 Å and 1 N at 1.39 Å (C–N–N 101°)", "N2 and N4": "2 H at 1.01 to 1.02 Å (117 to 122° apart) and 1 C at 1.32 Å", "N3 and N5": "2 C at 1.35 to 1.39 Å and 1 N at 1.39 Å", "N6": "2 H at 1.03 Å (111° apart) and 1 N at 1.39 Å", "N7": "1 H at 1.03 Å, 1 C at 1.35 Å and 1 N at 1.39 Å (C–N–N 113°)", "Cl": "1 H at 2.18 Å"}, "lowest_mixture_of_other_formulas": [{"formula": "C3H6N6", "space_group": "P2_1/c", "share_of_atoms": 0.395, "formation_energy_eV_per_atom": -0.23}, {"formula": "NH4Cl", "space_group": "P-43m", "share_of_atoms": 0.316, "formation_energy_eV_per_atom": -0.706, "structure_is_from": "the Materials Project"}, {"formula": "N2", "space_group": "P4_2/mnm", "share_of_atoms": 0.21, "formation_energy_eV_per_atom": -0.047, "structure_is_from": "the Materials Project"}, {"formula": "C", "share_of_atoms": 0.079}], "energy_above_that_mixture_meV_per_atom": 230}, "notes_on_the_results": {"notes": ["Through their 3 N, C1 and C2 each share a corner with 1 C (C–N–C 106 to 107°). Through its 3 N, C3 shares corners with 2 C (C–N–C 106 to 107°). That count leaves out Cl.", "The strongest bonds, judged by their lengths, form separate C₃H₇N₈ groups and single Cl atoms, and the shortest contact between those is H–N at 1.93 Å. That joins two of one kind of part, and not parts of different kinds. Between atoms other than H it is N–N at 2.93 Å.", "No moments survive from a start with parallel spins.", "The band gap is direct, at the zone-boundary point k = (0.5, 0, 0.5). Here k is in the reciprocal axes of the conventional cell."]}, "run_times": {"relaxation_and_ground_state": ["The learned potential PET-MAD, first guess at the structure, which DFT may not use (38 atoms): 30 s on 4 vCPUs (Intel Xeon).", "r²SCAN+rVV10 single point (38 atoms, 32 k-points, spin-polarised): 36 s on 4 vCPUs (Intel Xeon 6975P-C).", "r²SCAN+rVV10 relaxation (38 atoms, 32 k-points, 14 steps): 40 s on 4 vCPUs (AMD EPYC 9R45).", "r²SCAN+rVV10 relaxation (38 atoms, 120 k-points, 2 steps): 3 s on one H100 GPU.", "r²SCAN+rVV10 single point with band energies (38 atoms, 36 k-points, bands at 105 k-points): 3 s on one H100 GPU.", "r²SCAN+rVV10 single point with band energies (38 atoms, 36 k-points, bands at 22 k-points): 28 s on 4 vCPUs (Intel Xeon 6975P-C).", "Together these used 8.9 vCPU-minutes and 6 s of an H100."]}}